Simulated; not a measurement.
{"material": "PtGe on GaN(000-1)", "family": "contacts to nitride semiconductors", "design": {"semiconductor": "GaN", "face": "(000-1)", "contact": "PtGe"}, "name": "PtGe on GaN(000-1)", "semiconductor": "GaN", "semiconductor_face": "(000-1)", "contact": "PtGe", "contact_structure": "MnP type", "contact_space_group": "Pnma", "spin": "none, so any magnetic order is left out", "terminating_element": null, "segregated_element": null, "method": "Periodic cells of alternating semiconductor and contact, each with two interfaces and its own orientation of the contact, which takes the strain. The learned potential PET-MAD chose each cell's endings and arrangement. Our DFT code then relaxed all but the semiconductor's middle in r²SCAN (PAW, 480 eV). A barrier joins r²SCAN's Fermi level to the bulk's HSE06 band edges through the electrostatic potential in that middle, with spin–orbit coupling in the valence edge. It is the named face's, and the interface energy is the mean of that face's and the opposite one's. The interface energy is against the bulk semiconductor and the strained contact, whose strain energy is the learned potential's, at the chemical potentials given, which are in the middle of any range that is left free, and against the pure element for any added atoms. That with no reservoir has each cell at the potentials that favour it least, of those that the two crystals allow. A relaxation has settled once its forces are under 0.12 eV/Å and the next step promises under 0.03 eV, or once they are under 0.35 eV/Å and two steps have gained under 0.03 eV.", "check_against_measurements": {"summary": "This method failed its comparison with measurements on such contacts. Against published electron barriers of 13 contacts on GaN and AlN, it was 1.16 eV off (root mean square), though studies of n-type and p-type layers differ by more than that among themselves. Within one study, the difference between two contacts was 1.00 eV off, which is worse than the 0.42 eV of predicting none. AlGaN₂, BN, most compounds and interface energies are unchecked. That comparison came before the search was made to favour stoichiometric faces, and a rerun of most of its cases was still worse than predicting none. The calculated gaps of GaN and AlN are 3.15 and 5.61 eV, against a measured 3.43 (Liu et al., MRS Proceedings) and 6.02 (Physical Review B 82, 075208, 2010). So these values are this method's, and aren't known to be a real contact's.", "properties": {}}, "notes": ["on this polar face the barrier is rough, as the potential's slope in the semiconductor's middle is followed in a straight line to the face", "every interface is clean and at 0 K; the search lets the outer 3 to 4 Å of each crystal mix, which for a reactive metal can take up most or all of the contact, as that may be only 11 Å thick", "the search is short and can miss the lowest arrangement, and the barriers have no image lowering or band bending", "the k-mesh is shifted to leave out the zone's centre, so states at a band's very edge aren't sampled; a negative barrier means that the Fermi level lies in the band, and its size is rough", "VASP supplied the band edges' small steps from the k-mesh to the true extrema, and the spin–orbit shift", "in choosing the cells, any more or less N than a stoichiometric face has was priced at whichever end of the semiconductor's range of chemical potentials favours it least", "the search could add or remove outer atoms, so the element that meets the contact needn't be the one that usually ends this face"], "electron_barrier_eV": 0.99, "hole_barrier_eV": 2.16, "hse06_band_gap_eV": 3.15, "interface_energy_J_per_m2": 1.35, "interface_energy_with_no_reservoir_J_per_m2": 1.38, "values_are": "means over the cells", "cells_without_a_result": 0, "barrier_standard_error_eV": 0.19, "barrier_standard_error_is": "from the 0.27 eV by which such a contact's cells usually scatter", "chemical_potentials_against_the_elements_eV": {"Ga": -0.65, "N": -0.65, "Pt": -0.47, "Ge": -0.47}, "cells": [{"contact_face": "(010)", "contact_strains_percent": [4.1, -4.3], "area_angstrom2": 35.2, "formula": "Ga36Ge14N36Pt14", "electron_barrier_eV": 1.18, "hole_barrier_eV": 1.97, "interface_energy_J_per_m2": 1.16, "rough_electron_barrier_at_the_opposite_face_eV": 1.3, "k_mesh": [6, 4, 1], "largest_force_eV_per_angstrom": 0.042, "relaxation_settled": true, "thickest_mixed_layer_angstrom": 0.0, "contact_atoms": 28, "contact_atoms_over_3.6_angstrom_from_the_semiconductors": 20, "structure_from_the_learned_potential": {"lattice_angstrom": [[4.783, 2.761, 0.0], [-3.188, 5.523, 0.0], [1.583, 0.917, 37.048]], "species": ["Ge", "Ge", "Pt", "Pt", "Pt", "Pt", "Ge", "Ge", "Ga", "Ga", "Ga", "Ga", "N", "N", "N", "N", "Ga", "Ga", "Ga", "Ga", "N", "N", "N", "N", "Ga", "Ga", "Ga", "Ga", "N", "N", "N", "N", "Ga", "Ga", "Ga", "Ga", "N", "N", "N", "N", "Ga", "Ga", "Ga", "Ga", "N", "N", "N", "N", "Ga", "Ga", "Ga", "Ga", "N", "N", "N", "N", "Ga", "Ga", "Ga", "Ga", "N", "N", "N", "N", "Ga", "Ga", "Ga", "Ga", "N", "N", "N", "N", "Ga", "Ga", "Ga", "Ga", "N", "N", "N", "N", "Ge", "Ge", "Pt", "Pt", "Pt", "Pt", "Ge", "Ge", "Pt", "Ge", "Ge", "Pt", "Pt", "Ge", "Ge", "Pt", "Pt", "Ge", "Ge", "Pt"], "cartesian_positions_angstrom": [[2.078, 5.249, -14.954], [0.808, 1.933, -14.952], [0.039, 6.777, -14.913], [-2.082, 4.926, -14.91], [-0.918, 2.569, -13.25], [1.765, 3.442, -13.247], [4.185, 2.826, -13.044], [-0.241, 4.971, -13.042], [1.586, 2.797, -10.753], [-1.565, 2.73, -10.754], [1.599, 8.256, -10.65], [-0.017, 5.534, -10.647], [1.578, 0.952, -10.075], [1.618, 6.406, -10.074], [3.189, 3.67, -10.034], [-0.008, 3.682, -10.033], [1.589, 0.935, -8.095], [1.607, 6.427, -8.095], [3.183, 3.679, -8.087], [-0.002, 3.674, -8.087], [-0.004, 5.525, -7.478], [-3.185, 5.513, -7.478], [3.19, 5.515, -7.453], [1.592, 2.762, -7.454], [-1.594, 2.76, -5.499], [-0.001, 5.525, -5.511], [0.002, -0.004, -5.511], [1.595, 2.761, -5.499], [1.592, 6.441, -4.876], [-1.596, 6.44, -4.876], [3.192, 3.679, -4.875], [0.0, 3.684, -4.875], [1.594, 6.443, -2.917], [-1.594, 6.443, -2.917], [3.188, 3.682, -2.917], [0.0, 3.682, -2.917], [-1.594, 2.761, -2.277], [0.0, 5.522, -2.277], [0.0, 0.0, -2.277], [1.594, 2.761, -2.277], [-1.594, 2.761, -0.32], [0.0, 5.522, -0.32], [0.0, 0.0, -0.32], [1.594, 2.761, -0.32], [1.594, 6.443, 0.32], [-1.594, 6.443, 0.32], [3.188, 3.682, 0.32], [0.0, 3.682, 0.32], [1.594, 6.443, 2.277], [-1.594, 6.443, 2.277], [3.188, 3.682, 2.277], [0.0, 3.682, 2.277], [-1.594, 2.761, 2.917], [0.0, 5.522, 2.917], [0.0, 0.0, 2.917], [1.594, 2.761, 2.917], [-1.592, 2.764, 4.868], [-0.001, 5.525, 4.866], [-0.0, 0.002, 4.866], [1.596, 2.766, 4.868], [1.593, 6.443, 5.507], [-1.596, 6.445, 5.507], [3.191, 3.685, 5.512], [0.002, 3.686, 5.512], [1.592, 0.927, 7.452], [1.596, 6.443, 7.452], [0.002, 3.687, 7.464], [3.191, 3.686, 7.464], [3.186, 5.533, 8.1], [1.599, 2.759, 8.1], [-0.006, 5.538, 8.103], [-3.181, 5.514, 8.102], [1.56, 8.271, 10.045], [-0.033, 5.507, 10.045], [-1.553, 2.762, 10.058], [1.612, 2.804, 10.058], [0.018, 3.71, 10.655], [3.217, 3.69, 10.655], [1.566, 6.43, 10.715], [-1.625, 6.433, 10.716], [1.515, 5.953, 12.568], [1.124, 1.106, 12.57], [3.462, 4.395, 12.803], [0.744, 3.574, 12.803], [1.736, 7.677, 14.344], [-0.46, 5.956, 14.346], [-0.993, 3.367, 14.546], [2.417, 2.987, 14.544], [3.401, 4.47, 16.49], [1.264, 5.999, 16.337], [1.043, 0.86, 16.34], [0.785, 3.476, 16.494], [1.644, 7.654, 18.278], [-1.033, 3.388, 18.355], [2.416, 2.934, 18.356], [-0.522, 5.882, 18.282], [3.428, 4.438, 20.237], [1.267, 5.994, 20.214], [1.041, 0.862, 20.216], [0.772, 3.513, 20.245]]}, "structure_relaxed_in_r2scan": {"lattice_angstrom": [[4.783, 2.761, 0.0], [-3.188, 5.523, 0.0], [1.68, 0.973, 36.855]], "species": ["Ge", "Ge", "Pt", "Pt", "Pt", "Pt", "Ge", "Ge", "Ga", "Ga", "Ga", "Ga", "N", "N", "N", "N", "Ga", "Ga", "Ga", "Ga", "N", "N", "N", "N", "Ga", "Ga", "Ga", "Ga", "N", "N", "N", "N", "Ga", "Ga", "Ga", "Ga", "N", "N", "N", "N", "Ga", "Ga", "Ga", "Ga", "N", "N", "N", "N", "Ga", "Ga", "Ga", "Ga", "N", "N", "N", "N", "Ga", "Ga", "Ga", "Ga", "N", "N", "N", "N", "Ga", "Ga", "Ga", "Ga", "N", "N", "N", "N", "Ga", "Ga", "Ga", "Ga", "N", "N", "N", "N", "Ge", "Ge", "Pt", "Pt", "Pt", "Pt", "Ge", "Ge", "Pt", "Ge", "Ge", "Pt", "Pt", "Ge", "Ge", "Pt", "Pt", "Ge", "Ge", "Pt"], "cartesian_positions_angstrom": [[2.021, 5.248, -14.943], [0.772, 1.887, -14.943], [-0.003, 6.765, -14.847], [-2.114, 4.898, -14.848], [-0.948, 2.598, -13.26], [1.776, 3.403, -13.259], [4.194, 2.855, -13.033], [-0.213, 4.965, -13.033], [1.582, 2.805, -10.761], [-1.563, 2.729, -10.761], [1.593, 8.266, -10.671], [-0.017, 5.53, -10.671], [1.58, 0.959, -10.078], [1.62, 6.412, -10.078], [3.184, 3.676, -10.029], [-0.007, 3.681, -10.029], [1.592, 0.939, -8.108], [1.61, 6.432, -8.108], [3.184, 3.684, -8.091], [-0.001, 3.677, -8.09], [-0.001, 5.531, -7.475], [-3.182, 5.518, -7.475], [3.191, 5.52, -7.449], [1.594, 2.765, -7.449], [-1.595, 2.761, -5.501], [-0.001, 5.526, -5.515], [0.002, -0.003, -5.515], [1.593, 2.761, -5.501], [1.592, 6.443, -4.872], [-1.595, 6.442, -4.872], [3.192, 3.68, -4.87], [-0.0, 3.686, -4.87], [1.594, 6.443, -2.917], [-1.594, 6.443, -2.917], [3.188, 3.682, -2.917], [0.0, 3.682, -2.917], [-1.594, 2.761, -2.277], [0.0, 5.522, -2.277], [0.0, 0.0, -2.277], [1.594, 2.761, -2.277], [-1.594, 2.761, -0.32], [0.0, 5.522, -0.32], [0.0, 0.0, -0.32], [1.594, 2.761, -0.32], [1.594, 6.443, 0.32], [-1.594, 6.443, 0.32], [3.188, 3.682, 0.32], [0.0, 3.682, 0.32], [1.594, 6.443, 2.277], [-1.594, 6.443, 2.277], [3.188, 3.682, 2.277], [0.0, 3.682, 2.277], [-1.594, 2.761, 2.917], [0.0, 5.522, 2.917], [0.0, 0.0, 2.917], [1.594, 2.761, 2.917], [-1.596, 2.758, 4.872], [-0.006, 5.518, 4.868], [-0.007, -0.003, 4.868], [1.59, 2.761, 4.872], [1.588, 6.439, 5.501], [-1.601, 6.44, 5.502], [3.186, 3.68, 5.512], [-0.003, 3.681, 5.512], [1.585, 0.919, 7.451], [1.588, 6.437, 7.451], [-0.004, 3.681, 7.47], [3.186, 3.68, 7.47], [3.177, 5.528, 8.092], [1.593, 2.749, 8.092], [-0.014, 5.533, 8.1], [-3.187, 5.506, 8.1], [1.548, 8.257, 10.049], [-0.047, 5.497, 10.049], [-1.567, 2.754, 10.059], [1.601, 2.789, 10.059], [0.011, 3.698, 10.631], [3.207, 3.684, 10.631], [1.553, 6.414, 10.721], [-1.641, 6.423, 10.722], [1.512, 5.931, 12.575], [1.108, 1.107, 12.575], [3.441, 4.408, 12.771], [0.753, 3.539, 12.771], [1.664, 7.707, 14.315], [-0.466, 5.874, 14.315], [-1.014, 3.365, 14.52], [2.406, 2.964, 14.52], [3.532, 4.42, 16.402], [1.373, 6.044, 16.275], [1.136, 0.931, 16.275], [0.809, 3.614, 16.4], [1.609, 7.734, 18.146], [-1.044, 3.387, 18.249], [2.408, 2.928, 18.249], [-0.471, 5.814, 18.146], [3.55, 4.425, 20.11], [1.364, 6.058, 20.062], [1.143, 0.917, 20.062], [0.822, 3.627, 20.11]]}}, {"contact_face": "(100)", "contact_strains_percent": [4.1, -0.9], "area_angstrom2": 70.4, "formula": "Ga72Ge29N72Pt30", "electron_barrier_eV": 0.81, "hole_barrier_eV": 2.35, "interface_energy_J_per_m2": 1.55, "rough_electron_barrier_at_the_opposite_face_eV": 1.28, "k_mesh": [4, 2, 1], "largest_force_eV_per_angstrom": 0.091, "relaxation_settled": true, "thickest_mixed_layer_angstrom": 0.0, "contact_atoms": 59, "contact_atoms_over_3.6_angstrom_from_the_semiconductors": 40, "structure_from_the_learned_potential": {"lattice_angstrom": [[6.377, 0.0, 0.0], [0.0, 11.045, 0.0], [-2.514, 3.849, 38.139]], "species": ["Pt", "Pt", "Pt", "Pt", "Pt", "Pt", "Ge", "Ge", "Ge", "Ge", "Ge", "Ge", "Pt", "Pt", "Pt", "Pt", "Pt", "Pt", "Ga", "Ga", "Ga", "Ga", "Ga", "Ga", "Ga", "Ga", "N", "N", "N", "N", "N", "N", "N", "N", "Ga", "Ga", "Ga", "Ga", "Ga", "Ga", "Ga", "Ga", "N", "N", "N", "N", "N", "N", "N", "N", "Ga", "Ga", "Ga", "Ga", "Ga", "Ga", "Ga", "Ga", "N", "N", "N", "N", "N", "N", "N", "N", "Ga", "Ga", "Ga", "Ga", "Ga", "Ga", "Ga", "Ga", "N", "N", "N", "N", "N", "N", "N", "N", "Ga", "Ga", "Ga", "Ga", "Ga", "Ga", "Ga", "Ga", "N", "N", "N", "N", "N", "N", "N", "N", "Ga", "Ga", "Ga", "Ga", "Ga", "Ga", "Ga", "Ga", "N", "N", "N", "N", "N", "N", "N", "N", "Ga", "Ga", "Ga", "Ga", "Ga", "Ga", "Ga", "Ga", "N", "N", "N", "N", "N", "N", "N", "N", "Ga", "Ga", "Ga", "Ga", "Ga", "Ga", "Ga", "Ga", "N", "N", "N", "N", "N", "N", "N", "N", "Ga", "Ga", "Ga", "Ga", "Ga", "Ga", "Ga", "Ga", "N", "N", "N", "N", "N", "N", "N", "N", "Ge", "Ge", "Ge", "Ge", "Ge", "Pt", "Pt", "Pt", "Pt", "Pt", "Pt", "Ge", "Ge", "Ge", "Ge", "Ge", "Ge", "Pt", "Pt", "Pt", "Pt", "Pt", "Pt", "Ge", "Ge", "Ge", "Ge", "Ge", "Ge", "Pt", "Pt", "Pt", "Pt", "Pt", "Pt", "Ge", "Ge", "Ge", "Ge", "Ge", "Ge"], "cartesian_positions_angstrom": [[1.272, 0.071, -15.874], [1.171, 7.461, -15.828], [1.21, 3.797, -15.839], [3.785, 9.346, -15.801], [3.824, 1.913, -15.82], [3.697, 5.612, -15.685], [5.311, 0.1, -14.688], [5.268, 3.804, -14.648], [5.218, 7.428, -14.577], [2.404, 9.292, -13.591], [2.404, 1.917, -13.63], [2.405, 5.602, -13.477], [0.858, 0.069, -13.116], [4.804, 9.304, -13.049], [4.822, 1.982, -13.103], [0.885, 7.492, -13.059], [0.904, 3.722, -13.044], [4.887, 5.538, -12.932], [6.358, 5.503, -10.783], [0.027, 11.021, -10.76], [4.808, 8.34, -10.737], [4.8, 2.726, -10.733], [1.537, 8.204, -10.721], [1.553, 2.848, -10.728], [3.275, 5.516, -10.685], [3.166, 11.029, -10.666], [3.129, 9.183, -10.098], [3.208, 3.672, -10.086], [1.61, 0.981, -10.084], [1.617, 6.36, -10.073], [4.785, 0.861, -10.065], [4.807, 6.508, -10.036], [0.023, 9.209, -10.01], [6.331, 3.688, -10.004], [3.195, 3.673, -8.109], [1.598, 6.412, -8.103], [3.169, 9.191, -8.108], [0.006, 9.205, -8.079], [1.596, 0.938, -8.105], [4.794, 6.461, -8.08], [6.361, 3.684, -8.072], [4.785, 0.9, -8.095], [3.178, 11.034, -7.48], [3.202, 5.514, -7.47], [1.593, 8.257, -7.466], [4.772, 8.299, -7.459], [1.595, 2.769, -7.464], [4.773, 2.741, -7.461], [0.012, 0.005, -7.462], [6.375, 5.525, -7.451], [0.001, 5.524, -5.499], [1.595, 8.276, -5.508], [0.004, 0.002, -5.505], [1.596, 2.763, -5.507], [3.192, 5.519, -5.51], [4.78, 8.289, -5.504], [3.186, -0.004, -5.512], [4.779, 2.755, -5.505], [4.782, 6.445, -4.873], [6.379, 9.203, -4.875], [4.78, 0.914, -4.875], [6.374, 3.678, -4.874], [1.598, 6.438, -4.871], [3.184, 9.204, -4.873], [1.596, 0.922, -4.874], [3.189, 3.681, -4.872], [4.783, 6.443, -2.917], [6.377, 9.204, -2.917], [4.783, 0.92, -2.917], [6.377, 3.682, -2.917], [1.594, 6.443, -2.917], [3.188, 9.204, -2.917], [1.594, 0.92, -2.917], [3.188, 3.682, -2.917], [0.0, 5.522, -2.277], [1.594, 8.284, -2.277], [0.0, 0.0, -2.277], [1.594, 2.761, -2.277], [3.188, 5.522, -2.277], [4.783, 8.284, -2.277], [3.188, 0.0, -2.277], [4.783, 2.761, -2.277], [0.0, 5.522, -0.32], [1.594, 8.284, -0.32], [0.0, 0.0, -0.32], [1.594, 2.761, -0.32], [3.188, 5.522, -0.32], [4.783, 8.284, -0.32], [3.188, 0.0, -0.32], [4.783, 2.761, -0.32], [4.783, 6.443, 0.32], [6.377, 9.204, 0.32], [4.783, 0.92, 0.32], [6.377, 3.682, 0.32], [1.594, 6.443, 0.32], [3.188, 9.204, 0.32], [1.594, 0.92, 0.32], [3.188, 3.682, 0.32], [4.783, 6.443, 2.277], [6.377, 9.204, 2.277], [4.783, 0.92, 2.277], [6.377, 3.682, 2.277], [1.594, 6.443, 2.277], [3.188, 9.204, 2.277], [1.594, 0.92, 2.277], [3.188, 3.682, 2.277], [0.0, 5.522, 2.917], [1.594, 8.284, 2.917], [0.0, 0.0, 2.917], [1.594, 2.761, 2.917], [3.188, 5.522, 2.917], [4.783, 8.284, 2.917], [3.188, 0.0, 2.917], [4.783, 2.761, 2.917], [-0.002, 5.522, 4.865], [1.592, 8.281, 4.863], [0.008, 0.004, 4.858], [1.593, 2.766, 4.865], [3.178, 5.525, 4.869], [4.788, 8.282, 4.866], [3.194, 0.007, 4.862], [4.79, 2.771, 4.87], [4.778, 6.434, 5.509], [6.382, 9.213, 5.503], [4.794, 0.926, 5.498], [6.385, 3.688, 5.538], [1.581, 6.442, 5.527], [3.187, 9.206, 5.483], [1.597, 0.929, 5.512], [3.186, 3.681, 5.515], [3.188, 9.205, 7.418], [4.811, 0.928, 7.437], [3.181, 3.681, 7.456], [4.769, 6.422, 7.455], [1.603, 0.928, 7.456], [0.021, 9.22, 7.447], [0.013, 3.701, 7.494], [1.552, 6.446, 7.483], [4.793, 8.28, 8.019], [3.211, 0.01, 8.046], [4.784, 2.773, 8.087], [3.155, 5.515, 8.1], [1.605, 8.294, 8.091], [0.018, 0.014, 8.127], [1.606, 2.754, 8.165], [6.337, 5.522, 8.194], [4.758, 8.292, 9.927], [3.284, 11.032, 9.969], [4.806, 2.745, 10.008], [3.085, 5.539, 10.031], [1.642, 8.299, 10.053], [1.646, 2.718, 10.117], [0.017, 0.029, 10.094], [6.287, 5.552, 10.205], [6.374, 9.194, 10.606], [3.244, 9.235, 10.608], [1.522, 6.461, 10.7], [3.233, 3.709, 10.738], [4.809, 0.956, 10.685], [4.613, 6.516, 10.729], [0.03, 3.631, 10.737], [1.681, 0.84, 10.758], [6.115, 8.98, 12.463], [2.25, 0.443, 12.581], [3.888, 6.905, 12.558], [6.272, 3.24, 12.621], [3.482, 3.711, 12.65], [1.228, 6.949, 12.805], [3.761, 9.361, 12.79], [4.655, 1.321, 12.905], [5.184, 5.198, 13.698], [1.868, 2.492, 13.958], [1.341, 9.681, 14.064], [0.099, 0.644, 14.645], [0.654, 4.221, 15.248], [0.583, 7.391, 15.084], [3.944, 5.887, 15.715], [3.774, 9.428, 15.253], [4.014, 1.945, 15.291], [1.661, 5.897, 16.762], [1.349, 9.414, 16.787], [1.146, 1.997, 16.679], [5.015, 3.776, 16.648], [5.109, 7.858, 16.679], [5.03, 0.064, 16.635], [2.709, 3.817, 17.746], [2.819, 7.773, 17.908], [2.7, 0.261, 17.616], [5.96, 5.774, 18.251], [5.929, 9.526, 18.53], [5.837, 2.047, 18.432], [2.011, 5.769, 19.537], [1.941, 9.553, 19.604], [1.94, 2.067, 19.489], [4.597, 3.982, 19.48], [4.701, 7.576, 19.527], [4.444, 0.284, 19.49], [0.606, 3.945, 20.584], [0.639, 7.62, 20.681], [0.551, 0.29, 20.737], [3.806, 5.768, 21.278], [3.755, 9.479, 21.295], [3.733, 2.105, 21.274]]}, "structure_relaxed_in_r2scan": {"lattice_angstrom": [[6.377, 0.0, 0.0], [0.0, 11.045, 0.0], [-2.572, 3.861, 38.105]], "species": ["Pt", "Pt", "Pt", "Pt", "Pt", "Pt", "Ge", "Ge", "Ge", "Ge", "Ge", "Ge", "Pt", "Pt", "Pt", "Pt", "Pt", "Pt", "Ga", "Ga", "Ga", "Ga", "Ga", "Ga", "Ga", "Ga", "N", "N", "N", "N", "N", "N", "N", "N", "Ga", "Ga", "Ga", "Ga", "Ga", "Ga", "Ga", "Ga", "N", "N", "N", "N", "N", "N", "N", "N", "Ga", "Ga", "Ga", "Ga", "Ga", "Ga", "Ga", "Ga", "N", "N", "N", "N", "N", "N", "N", "N", "Ga", "Ga", "Ga", "Ga", "Ga", "Ga", "Ga", "Ga", "N", "N", "N", "N", "N", "N", "N", "N", "Ga", "Ga", "Ga", "Ga", "Ga", "Ga", "Ga", "Ga", "N", "N", "N", "N", "N", "N", "N", "N", "Ga", "Ga", "Ga", "Ga", "Ga", "Ga", "Ga", "Ga", "N", "N", "N", "N", "N", "N", "N", "N", "Ga", "Ga", "Ga", "Ga", "Ga", "Ga", "Ga", "Ga", "N", "N", "N", "N", "N", "N", "N", "N", "Ga", "Ga", "Ga", "Ga", "Ga", "Ga", "Ga", "Ga", "N", "N", "N", "N", "N", "N", "N", "N", "Ga", "Ga", "Ga", "Ga", "Ga", "Ga", "Ga", "Ga", "N", "N", "N", "N", "N", "N", "N", "N", "Ge", "Ge", "Ge", "Ge", "Ge", "Pt", "Pt", "Pt", "Pt", "Pt", "Pt", "Ge", "Ge", "Ge", "Ge", "Ge", "Ge", "Pt", "Pt", "Pt", "Pt", "Pt", "Pt", "Ge", "Ge", "Ge", "Ge", "Ge", "Ge", "Pt", "Pt", "Pt", "Pt", "Pt", "Pt", "Ge", "Ge", "Ge", "Ge", "Ge", "Ge"], "cartesian_positions_angstrom": [[1.336, 0.101, -15.885], [1.204, 7.501, -15.846], [1.255, 3.775, -15.866], [3.794, 9.34, -15.748], [3.806, 1.939, -15.775], [3.71, 5.614, -15.645], [5.318, 0.108, -14.704], [5.286, 3.802, -14.653], [5.21, 7.407, -14.527], [2.411, 9.311, -13.572], [2.42, 1.924, -13.63], [2.398, 5.604, -13.457], [0.848, 0.095, -13.13], [4.847, 9.314, -13.055], [4.865, 1.986, -13.102], [0.877, 7.508, -13.083], [0.897, 3.714, -13.072], [4.906, 5.499, -12.925], [6.356, 5.505, -10.794], [0.0, 11.018, -10.777], [4.815, 8.347, -10.755], [4.803, 2.737, -10.744], [1.546, 8.208, -10.737], [1.563, 2.86, -10.742], [3.273, 5.521, -10.711], [3.139, 11.036, -10.589], [3.136, 9.181, -10.084], [3.214, 3.68, -10.084], [1.578, 0.992, -10.084], [1.615, 6.363, -10.079], [4.771, 0.869, -10.063], [4.807, 6.519, -10.043], [0.032, 9.215, -10.013], [6.336, 3.695, -10.005], [3.197, 3.68, -8.118], [1.595, 6.414, -8.116], [3.17, 9.185, -8.106], [0.009, 9.206, -8.088], [1.579, 0.946, -8.105], [4.791, 6.463, -8.093], [6.364, 3.689, -8.079], [4.781, 0.907, -8.096], [3.17, 11.039, -7.481], [3.201, 5.518, -7.469], [1.592, 8.257, -7.461], [4.776, 8.301, -7.456], [1.597, 2.776, -7.46], [4.774, 2.746, -7.459], [0.004, 0.007, -7.458], [6.373, 5.529, -7.45], [-0.001, 5.527, -5.502], [1.594, 8.276, -5.509], [0.001, 0.004, -5.505], [1.596, 2.767, -5.507], [3.191, 5.522, -5.513], [4.779, 8.29, -5.505], [3.181, -0.001, -5.516], [4.778, 2.758, -5.507], [4.781, 6.448, -4.868], [6.379, 9.205, -4.871], [4.777, 0.916, -4.871], [6.374, 3.682, -4.87], [1.597, 6.439, -4.867], [3.183, 9.207, -4.87], [1.594, 0.925, -4.87], [3.189, 3.684, -4.868], [4.783, 6.443, -2.917], [6.377, 9.204, -2.917], [4.783, 0.92, -2.917], [6.377, 3.682, -2.917], [1.594, 6.443, -2.917], [3.188, 9.204, -2.917], [1.594, 0.92, -2.917], [3.188, 3.682, -2.917], [0.0, 5.522, -2.277], [1.594, 8.284, -2.277], [0.0, 0.0, -2.277], [1.594, 2.761, -2.277], [3.188, 5.522, -2.277], [4.783, 8.284, -2.277], [3.188, 0.0, -2.277], [4.783, 2.761, -2.277], [0.0, 5.522, -0.32], [1.594, 8.284, -0.32], [0.0, 0.0, -0.32], [1.594, 2.761, -0.32], [3.188, 5.522, -0.32], [4.783, 8.284, -0.32], [3.188, 0.0, -0.32], [4.783, 2.761, -0.32], [4.783, 6.443, 0.32], [6.377, 9.204, 0.32], [4.783, 0.92, 0.32], [6.377, 3.682, 0.32], [1.594, 6.443, 0.32], [3.188, 9.204, 0.32], [1.594, 0.92, 0.32], [3.188, 3.682, 0.32], [4.783, 6.443, 2.277], [6.377, 9.204, 2.277], [4.783, 0.92, 2.277], [6.377, 3.682, 2.277], [1.594, 6.443, 2.277], [3.188, 9.204, 2.277], [1.594, 0.92, 2.277], [3.188, 3.682, 2.277], [0.0, 5.522, 2.917], [1.594, 8.284, 2.917], [0.0, 0.0, 2.917], [1.594, 2.761, 2.917], [3.188, 5.522, 2.917], [4.783, 8.284, 2.917], [3.188, 0.0, 2.917], [4.783, 2.761, 2.917], [0.001, 5.519, 4.868], [1.597, 8.277, 4.865], [0.011, -0.0, 4.859], [1.596, 2.763, 4.866], [3.181, 5.522, 4.872], [4.791, 8.278, 4.869], [3.197, 0.002, 4.865], [4.792, 2.767, 4.872], [4.781, 6.43, 5.51], [6.387, 9.208, 5.501], [4.798, 0.923, 5.495], [6.389, 3.684, 5.531], [1.586, 6.439, 5.528], [3.193, 9.201, 5.485], [1.601, 0.925, 5.505], [3.188, 3.679, 5.514], [3.197, 9.193, 7.425], [4.819, 0.918, 7.437], [3.183, 3.675, 7.461], [4.778, 6.412, 7.461], [1.611, 0.918, 7.452], [0.032, 9.206, 7.45], [0.019, 3.693, 7.49], [1.565, 6.438, 7.491], [4.805, 8.27, 8.021], [3.219, 0.0, 8.035], [4.79, 2.765, 8.074], [3.166, 5.508, 8.111], [1.616, 8.284, 8.099], [0.028, 0.001, 8.117], [1.607, 2.743, 8.154], [6.352, 5.514, 8.187], [4.777, 8.284, 9.937], [3.292, 11.014, 9.965], [4.81, 2.737, 9.998], [3.103, 5.53, 10.055], [1.659, 8.288, 10.075], [1.636, 2.701, 10.115], [0.039, 0.011, 10.09], [6.317, 5.546, 10.2], [6.39, 9.187, 10.612], [3.263, 9.223, 10.598], [1.541, 6.459, 10.713], [3.223, 3.676, 10.719], [4.824, 0.942, 10.645], [4.654, 6.496, 10.723], [0.025, 3.63, 10.728], [1.703, 0.828, 10.749], [6.155, 8.966, 12.483], [2.245, 0.453, 12.602], [4.033, 6.88, 12.579], [6.229, 3.27, 12.617], [3.417, 3.617, 12.629], [1.318, 6.994, 12.827], [3.794, 9.367, 12.782], [4.765, 1.238, 12.829], [5.001, 5.046, 13.828], [1.786, 2.469, 13.951], [1.364, 9.707, 14.096], [0.076, 0.616, 14.715], [0.648, 4.27, 15.24], [0.615, 7.456, 15.08], [3.853, 5.928, 15.772], [3.827, 9.458, 15.265], [3.978, 1.962, 15.196], [1.566, 5.954, 16.828], [1.369, 9.427, 16.819], [1.121, 2.045, 16.687], [4.957, 3.774, 16.594], [5.131, 7.821, 16.694], [4.977, 0.153, 16.668], [2.663, 3.831, 17.7], [2.793, 7.79, 17.912], [2.655, 0.313, 17.628], [5.914, 5.797, 18.316], [5.899, 9.574, 18.501], [5.784, 2.099, 18.398], [1.968, 5.766, 19.569], [1.918, 9.572, 19.631], [1.93, 2.076, 19.521], [4.506, 4.019, 19.43], [4.643, 7.652, 19.507], [4.42, 0.321, 19.493], [0.577, 3.944, 20.567], [0.616, 7.646, 20.659], [0.518, 0.318, 20.71], [3.773, 5.768, 21.272], [3.763, 9.506, 21.277], [3.706, 2.166, 21.279]]}}], "notes_on_the_results": {"notes": ["the search could add or remove atoms at the chemical potentials given, as if from a reservoir, and the interface energy includes what that gained; had the two crystals been their only source, with pure elements left over, the same cells would give 1.38 J/m², or less if those elements reacted in turn"]}, "run_times": ["structure search with the learned potential PET-MAD, 2 runs (100 to 203 atoms): 421 to 942 s each on 16 vCPUs (Intel Xeon).", "r²SCAN relaxation in our DFT code, 2 runs (100 to 203 atoms): 109 to 405 s each on 16 vCPUs (AMD EPYC, Intel Xeon).", "r²SCAN single point in our DFT code (100 atoms): 194 s on 16 vCPUs (AMD EPYC).", "r²SCAN single point in our DFT code (203 atoms): 180 s on 16 vCPUs (AMD EPYC)."]}